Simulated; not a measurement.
{"formula": "BaLa2CuS5", "space_group": "I4/mcm", "property": "relaxed structure and formation energy", "method": {"name": "r²SCAN", "program": "dft", "known_error": "On compounds other than oxides and halides in our tests, it missed measured formation enthalpies by 0.06 eV per atom and volumes by 1.6% on average. Its competing phases and elements may have used any of our builds. Put on one zero, their energies agreed within 0.13 meV per atom in nine of ten, but about one magnetic run in fifty ended in another state."}, "notes": ["A learned potential took the relaxation's first steps, and DFT finished it. No distortion of lower symmetry was looked for, except any that an order of spins or orbitals brings, so the crystal may be unstable against one.", "The hull is built from a list of measured and predicted phases of these elements, in the same method. Most of those were relaxed by a learned potential and then loosely by DFT, which in a few left the potential's cell as it was.", "In our tests the cohesive energies of 22 transition metals missed by 0.4 eV per atom on average, and a compound carries its elements' errors in proportion.", "The states at the Fermi level are averaged over about 0.1 eV.", "A label such as S1 counts that element's sites, in the structure's order.", "The formation energy is relative to bcc Ba, double hcp La, fcc Cu and orthorhombic S₈.", "Our list of phases has no other structure of this formula, so none was compared."], "caution": "Some of these results are doubtful; see the notes after them.", "values": {"formation_energy_eV_per_atom": -2.001, "energy_above_hull_meV_per_atom": 46, "cohesive_energy_eV_per_atom": 5.17, "band_gap_eV": 0.0, "states_at_fermi_level_per_eV_per_atom": 0.57, "unenhanced_sommerfeld_coefficient_mJ_per_K2_per_mol_of_atoms": 1.35, "density_g_per_cm3": 4.94, "volume_Å3_per_atom": 23.88, "magnetic_order": "antiferromagnetic", "kind_of_order_is_decided_in_this_method": false, "net_moment_μB_per_formula_unit": 0.0, "dimensions_of_bonding": 3, "is_polar": false, "nearest_neighbours_Å": {"Cu–S": 2.26, "La–S": 2.84, "Ba–S": 3.4}, "neighbours": {"Ba": "10 S (2 at 3.40 and 8 at 3.41 Å)", "La": "8 S (2 at 2.84, 2 at 2.98 and 4 at 3.08 Å) and 1 La at 3.65 Å", "Cu": "4 S at 2.26 Å [CuS₄ tetrahedron, angles 94 to 118°]", "S1": "4 La at 2.98 Å and 2 Ba at 3.40 Å", "S2": "1 Cu at 2.26 Å, 3 La (1 at 2.84 and 2 at 3.08 Å) and 2 Ba at 3.41 Å"}, "shortest_distances_of_other_pairs_Å": {"La–Cu": 3.86, "Ba–Cu": 3.98}, "lowest_mixture_of_other_formulas": [{"formula": "BaLaCuS3", "space_group": "Pnma", "share_of_atoms": 0.667, "formation_energy_eV_per_atom": -1.996, "structure_is_from": "the Materials Project"}, {"formula": "LaS2", "space_group": "Pnma", "share_of_atoms": 0.333, "formation_energy_eV_per_atom": -2.15, "structure_is_from": "the Materials Project"}], "energy_above_that_mixture_meV_per_atom": 46}, "structure": {"cell": {"a": 7.952, "c": 13.597}, "sites": [["Ba", "4a", 0, 0, 0.25], ["La", "8h", 0.1623, 0.6623, 0], ["Cu", "4b", 0, 0.5, 0.25], ["S", "4c", 0, 0, 0], ["S", "16l", 0.1469, 0.6469, 0.3635]], "relaxed_in": "r²SCAN", "before_relaxation": {"source": "a calculated one from the Alexandria database", "space_group": "I4/mcm", "cell": {"a": 7.951, "c": 13.656}, "sites": [["Ba", "4a", 0, 0, 0.25], ["La", "8h", 0.162, 0.662, 0], ["Cu", "4b", 0, 0.5, 0.25], ["S", "4c", 0, 0, 0], ["S", "16l", 0.147, 0.647, 0.3647]]}}, "notes_on_the_results": {"notes": ["Through its 10 S, Ba shares faces with 8 La, edges with 4 Ba and 4 Cu, and corners with 2 Ba and 8 La. Through its 8 S, La shares faces with 4 Ba and 5 La, edges with 2 Cu, and corners with 4 Ba, 2 La and 2 Cu. Through its 4 S, Cu shares edges with 4 Ba and 4 La, and corners with 4 La.", "The magnetic order is undecided, since the lowest states are too close to rank with confidence. DFT often gives a metal weak moments that the real one lacks, so this one's may not be real."]}, "run_times": {"relaxation_and_ground_state": ["The learned potential PET-MAD, first guess at the structure, which DFT may not use (18 atoms): 17 s on 4 vCPUs (Intel Xeon).", "r²SCAN single point, 7 runs (18 atoms): from 16 s (75 k-points, light settings) to 41 s (75 k-points, spin-polarised, light settings) on 4 vCPUs (Intel Xeon), summing to 3.4 min.", "r²SCAN single point, 11 runs (spin-polarised): from 7 s (18 atoms, 128 k-points, light settings) to 38 s (36 atoms, 64 k-points, light settings) on 16 vCPUs, summing to 3.4 min.", "r²SCAN relaxation (18 atoms, 5×5×5 k-mesh, spin-polarised, 5 steps): 20 s on 16 vCPUs (AMD EPYC).", "r²SCAN single point with band energies (36 atoms, 100 k-points, bands at 58 k-points, spin-polarised): 67 s on 16 vCPUs (AMD EPYC).", "Together these used 92 vCPU-minutes."]}}